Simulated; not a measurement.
{"formula": "C16H12Br2CuN2O2", "space_group": "P-1", "property": "magnetic ground state among collinear orders", "method": {"name": "r²SCAN+rVV10", "program": "dft", "known_error": "On insulators without a U in our tests, it told rightly whether a magnet has a net moment or is an antiferromagnet in 124 of 135, missed measured ordered moments by 0.4 μB on average, and gave an order to 9 of 22 that really have none. Its competing phases and elements may have used any of our builds. Put on one zero, their energies agreed within 0.13 meV per atom in nine of ten, but about one magnetic run in fifty ended in another state."}, "notes": ["The moments are spins alone, and a site's is that within a sphere whose radius is about 0.4 of its atom's shortest bond.", "A label such as N1 counts that element's sites, in the structure's order.", "Without a U, the gap in r²SCAN+rVV10 of a compound with moments on an open d shell can be several times too narrow."], "caution": "Some of these results are doubtful; see the notes after them.", "values": {"magnetic_order": "antiferromagnetic", "kind_of_order_is_decided_in_this_method": false, "net_moment_μB_per_formula_unit": 0.0, "site_moments_μB": {"N1": [0.06, -0.06], "N2": [0.06, -0.06], "Cu": [0.62, -0.62], "O1": [0.06, -0.06], "O2": [0.06, -0.06]}, "list_of_orders": [{"order": "the ground state's order (spins opposed in all of the Cu–Cu pairs at 3.53 Å, all at 6.45 Å, all at 7.85 Å and all at 8.54 Å)", "energy_meV_per_magnetic_atom": -0.3}, {"order": "spins opposed in all of the Cu–Cu pairs at 3.53 Å, all at 6.45 Å, all at 7.85 Å and none at 8.54 Å", "energy_meV_per_magnetic_atom": -0.3}, {"order": "spins opposed in all of the Cu–Cu pairs at 3.53 Å, none at 6.45 Å, none at 7.85 Å and none at 8.54 Å", "energy_meV_per_magnetic_atom": -0.2}, {"order": "spins opposed in all of the Cu–Cu pairs at 3.53 Å, none at 6.45 Å, none at 7.85 Å and all at 8.54 Å", "energy_meV_per_magnetic_atom": -0.2}, {"order": "parallel spins", "energy_meV_per_magnetic_atom": 0}]}, "structure": {"cell": {"a": 8.154, "b": 9.574, "c": 10.942, "alpha": 116.96, "beta": 92.59, "gamma": 101.06}, "sites": [["N", "2i", 0.0927, 0.1787, 0.2138], ["N", "2i", 0.1905, 0.3615, 0.1017], ["H", "2i", 0.0687, 0.688, 0.4585], ["H", "2i", 0.1016, 0.1053, 0.3625], ["H", "2i", 0.1189, 0.0221, 0.5764], ["H", "2i", 0.2039, 0.8365, 0.3417], ["H", "2i", 0.2572, 0.4947, 0.3153], ["H", "2i", 0.3246, 0.2786, 0.35], ["H", "2i", 0.3299, 0.582, 0.8877], ["H", "2i", 0.3352, 0.1623, 0.1702], ["H", "2i", 0.3559, 0.5235, 0.065], ["H", "2i", 0.3793, 0.803, 0.1956], ["H", "2i", 0.4309, 0.4481, 0.226], ["H", "2i", 0.4721, 0.9111, 0.0418], ["Cu", "2i", 0.0155, 0.7978, 0.9341], ["C", "2i", 0.0118, 0.6612, 0.3566], ["C", "2i", 0.0176, 0.7142, 0.1573], ["C", "2i", 0.0228, 0.1071, 0.2798], ["C", "2i", 0.0877, 0.7439, 0.2905], ["C", "2i", 0.1403, 0.4034, 0.9037], ["C", "2i", 0.1382, 0.4577, 0.7088], ["C", "2i", 0.1522, 0.9722, 0.7474], ["C", "2i", 0.2085, 0.0369, 0.66], ["C", "2i", 0.2133, 0.4898, 0.8366], ["C", "2i", 0.2349, 0.4337, 0.0298], ["C", "2i", 0.267, 0.9897, 0.8591], ["C", "2i", 0.2738, 0.2499, 0.245], ["C", "2i", 0.2986, 0.4009, 0.228], ["C", "2i", 0.3737, 0.1175, 0.6804], ["C", "2i", 0.436, 0.0757, 0.8764], ["C", "2i", 0.4888, 0.1373, 0.7889], ["O", "2i", 0.0975, 0.7941, 0.1002], ["O", "2i", 0.2263, 0.9329, 0.9441], ["Br", "2i", 0.2434, 0.572, 0.6178], ["Br", "2i", 0.445, 0.1973, 0.5558]], "relaxed_in": "r²SCAN+rVV10", "starting_structure": "a measured one from the Crystallography Open Database"}, "ground_state": {"method": "r²SCAN+rVV10", "program": "dft", "energy_above_hull_meV_per_atom": 308}, "notes_on_the_results": {"notes": ["By their coarse meshes of k-points, the list's energies can be several meV off.", "The lowest orders that were compared lie within 1 meV per magnetic atom of each other, so in this method the crystal would order only below about 10 K, if at all, unless other pairs of spins couple more strongly.", "The magnetic order is undecided, since the lowest states are too close to rank with confidence. One of them has a net moment of 1.0 μB per formula unit, and the values are for another. Spins are opposed in all of the Cu–Cu pairs at 3.53 Å. The spins form alternating (010) layers, 3.4 to 4.9 Å apart.", "This is the lowest state found from 17 collinear starts. The list's distances and energies, per Cu, are from rougher runs with fewer k-points, on the structure relaxed from parallel spins. With the full k-points, and relaxed only where that promised a gain, this state lies 0.3 meV per Cu below parallel spins. Relaxing this order promised next to no gain, so its structure is the one to which the parallel start relaxed. The gap depends on the order: in r²SCAN+rVV10 and on the same k-points, another state, with a net moment of 1.0 μB per formula unit, has a gap that is 0.06 eV narrower. The list leaves out further states, from −0.2 up."]}}